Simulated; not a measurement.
{"formula": "C14H20O5", "space_group": "P2_1", "property": "orbital make-up of the electronic states", "method": {"name": "r²SCAN+rVV10, with Löwdin's projections of the states", "program": "our DFT code", "known_error": "In our tests on 61 crystals, our DFT code and VASP agreed within 0.05 eV on a centre and 1 point on a share nine times in ten, but another choice of orbitals often changes a share by 10 to 60% of itself, and typically moves a centre by 0.1 eV, or by 0.3 for an early metal's d and 0.7 for a metal's p."}, "notes": ["Our DFT code projects the states on free atoms' orbitals, made orthogonal by Löwdin's method, and our own script averages over energy, so counts and shares are approximate.", "A shell's centre is the mean energy of the middle 80% of its filled states, over all its element's atoms, and its marks are the means around their 10% and 90% points. Its count includes its share of the bonds, so a formally empty shell has one too.", "What a shell has below the lowest energy that is counted, as in the 2s bands of N, O and F, is left out, so its count can be short.", "Energies are from the valence-band top, and states are counted down to −12 eV. A shell may have gaps between its marks, so its centre is a mean and needn't be a level. Weight in a distant band can pull a mark far out, and the centre too.", "The shares of the highest filled and the lowest empty state are means over any states that are degenerate with them. Those within 0.3 eV can differ, since a flatter band nearby can outweigh that state.", "The rest of the states lies in shells that aren't named, such as most elements' outer s, or in no orbital, as between the atoms.", "The remaining notes are on the crystal's structure and ground state.", "In a crystal of molecules, the gap in r²SCAN+rVV10 was typically 35 to 45% narrower than by G₀W₀ in our tests."], "values": {"filled_shells": {"C 2p": {"electrons_per_atom": 2.8, "centre_eV": -4.57, "lower_mark_eV": -8.9, "upper_mark_eV": -0.8}, "H 1s": {"electrons_per_atom": 0.7, "centre_eV": -5.14, "lower_mark_eV": -9.8, "upper_mark_eV": -1.9}, "O 2p": {"electrons_per_atom": 4.7, "centre_eV": -3.66, "lower_mark_eV": -8.5, "upper_mark_eV": -0.6}}, "shares_within_0.3_eV_of_the_valence_band_top_percent": {"C 2p": 63, "O 2p": 30, "H 1s": 5, "the rest": 2}, "shares_within_0.3_eV_of_the_conduction_band_bottom_percent": {"C 2p": 88, "H 1s": 2, "O 2p": 1, "the rest": 9}, "shares_of_the_highest_filled_state_percent": {"C 2p": 47, "O 2p": 44, "H 1s": 7, "the rest": 2}, "shares_of_the_lowest_empty_state_percent": {"C 2p": 86, "H 1s": 2, "O 2p": 1, "the rest": 11}}, "structure": {"cell": {"a": 8.629, "b": 6.146, "c": 11.831, "beta": 100.09}, "sites": [["C", "2a", 0.0165, 0, 0.0866], ["C", "2a", 0.0403, 0.8208, 0.8118], ["C", "2a", 0.0919, 0.6296, 0.8699], ["C", "2a", 0.1177, 0.3798, 0.2024], ["C", "2a", 0.1232, 0.7107, 0.4637], ["C", "2a", 0.1427, 0.9049, 0.3899], ["C", "2a", 0.1737, 0.0606, 0.0993], ["C", "2a", 0.2253, 0.2504, 0.1582], ["C", "2a", 0.2597, 0.5497, 0.8826], ["C", "2a", 0.2819, 0.4149, 0.7782], ["C", "2a", 0.2785, 0.4482, 0.5765], ["C", "2a", 0.4288, 0.3192, 0.5845], ["C", "2a", 0.4367, 0.2876, 0.7947], ["C", "2a", 0.4451, 0.1606, 0.6848], ["H", "2a", 0.0226, 0.3509, 0.9585], ["H", "2a", 0.0297, 0.9823, 0.3585], ["H", "2a", 0.0375, 0.5937, 0.4188], ["H", "2a", 0.0839, 0.7612, 0.5428], ["H", "2a", 0.1234, 0.9221, 0.7769], ["H", "2a", 0.157, 0.5284, 0.248], ["H", "2a", 0.1934, 0.8587, 0.3152], ["H", "2a", 0.1743, 0.3419, 0.5598], ["H", "2a", 0.1841, 0.2979, 0.7608], ["H", "2a", 0.2193, 1.0244, 0.4397], ["H", "2a", 0.2543, 0.9605, 0.0611], ["H", "2a", 0.2814, 0.4397, 0.9565], ["H", "2a", 0.3481, 0.2981, 0.1678], ["H", "2a", 0.3501, 0.8612, 0.6798], ["H", "2a", 0.3945, 0.0112, 0.8729], ["H", "2a", 0.4393, 0.6989, 0.975], ["H", "2a", 0.431, 0.232, 0.5046], ["H", "2a", 0.4424, 0.5745, 0.3069], ["H", "2a", 0.4723, 0.9328, 0.4028], ["H", "2a", 0.4657, 0.9035, 0.189], ["O", "2a", 0.2763, 0.5595, 0.6834], ["O", "2a", 0.2734, 0.6052, 0.4924], ["O", "2a", 0.3168, 0.0109, 0.6655], ["O", "2a", 0.3726, 0.7219, 0.8997], ["O", "2a", 0.4511, 0.1484, 0.8918]], "relaxed_in": "r²SCAN+rVV10", "starting_structure": "a measured one from the Crystallography Open Database"}, "ground_state": {"method": "r²SCAN+rVV10", "program": "our DFT code", "energy_above_hull_meV_per_atom": 173, "magnetic_order": "none"}, "notes_on_the_results": {"notes": ["The remaining notes are on the crystal's structure and ground state.", "Its volume ends 8% smaller than in the measured structure from which it began. The calculation leaves out thermal and zero-point expansion."]}, "run_times": {"this_property": ["Our DFT code, r²SCAN+rVV10 single point with density of states (78 atoms, 36 k-points, 315-point k-mesh for the density of states): 2.7 min on 16 vCPUs (AMD EPYC)."]}}